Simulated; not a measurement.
{"formula": "Li2USe3", "space_group": "Cmmm", "property": "band gap", "method": {"name": "HSE06, without phonons or spin–orbit coupling", "program": "dft", "known_error": "We have no test on such magnets, and in our tests on four magnetic dioxides of actinides HSE06 missed the measured gap by 0.3 eV on average."}, "notes": ["Whether the gap is direct is judged in the zone of the magnetic cell, which is 4 times as large as the crystal's primitive cell and folds its bands.", "Spin–orbit coupling, which is left out, splits a partly filled f shell, and may change this gap markedly.", "The remaining notes are on the crystal's structure and ground state.", "A partly filled 5f shell has several states in r²SCAN, and a calculation can end in one that is up to 0.1 eV per atom above the lowest, with another gap and another ranking of the magnetic orders.", "The ground state's moments on uranium are the spins alone, without the orbital moments that spin–orbit coupling brings. The real moments on uranium, and their order, may be quite different, or they may vanish.", "r²SCAN puts the filled 5f levels of uranium too high and the empty ones too low, so the real gap may be much wider than r²SCAN's.", "r²SCAN can choose the wrong magnetic order, or give one to a crystal that really has none."], "caution": "The crystal's structure or ground state is in some doubt; see the notes after the results.", "values": {"band_gap_eV": 2.41, "gap_type": "indirect", "least_direct_gap_eV": 2.48, "band_gap_with_spin_orbit_eV": null}, "structure": {"cell": {"a": 5.703, "b": 12.466, "c": 4.23}, "sites": [["Li", "4i", 0, 0.1382, 0], ["U", "2c", 0.5, 0, 0.5], ["Se", "2d", 0, 0, 0.5], ["Se", "4i", 0, 0.3501, 0]], "relaxed_in": "r²SCAN", "starting_structure": "a calculated one from the Open Quantum Materials Database"}, "ground_state": {"method": "r²SCAN", "program": "dft", "energy_above_hull_meV_per_atom": 21, "band_gap_eV": 0.68, "band_gap_with_spin_orbit_eV": 0.59, "magnetic_order": "antiferromagnetic"}, "notes_on_the_results": {"notes": ["HSE06 with spin–orbit coupling isn't set up here for magnets. The change that the coupling makes in r²SCAN would leave a gap of 2.32 eV, but what it does to this partly filled shell there needn't hold in HSE06.", "The remaining notes are on the crystal's structure and ground state.", "The crystal lies 21 meV per atom above another structure of this formula, one built by analogy with a form of Li₂US₃, in space group C2/m.", "In its magnetic order, a distortion strains the crystal by up to 0.3%, which is averaged out in the structure that is given.", "The ground state's band edges weren't searched for again with spin–orbit coupling, so its gap with that may be too wide."]}, "run_times": {"this_property": ["HSE06 single point with band energies, 2 runs (24 atoms, 18 k-points, bands at 9 k-points, spin-polarised): 39 min to 2.5 h each on 32 vCPUs (Intel Xeon).", "PBEsol+U single point, 2 runs (24 atoms, 6 k-points, spin-polarised): 35 to 83 s each on 4 vCPUs (Intel Xeon).", "PBEsol+U single point (24 atoms, 6 k-points, spin-polarised): 3.0 min on 16 vCPUs (Intel Xeon).", "PBEsol+U search for the lowest filling of the orbitals (24 atoms, 6 k-points, spin-polarised, light settings): 15 min on 4 vCPUs (Intel Xeon).", "Together these used 103 vCPU-hours."]}}